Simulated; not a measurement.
{"formula": "Ca2Ru7O18", "space_group": "P-1", "property": "refractive index and optical absorption", "method": {"name": "r²SCAN by independent particles, moved to HSE06's gap, without excitons, local fields, phonons or spin–orbit coupling", "program": "dft", "known_error": "We have no test on magnets, and in our tests on 54 other crystals with direct gaps over 1.2 eV, it missed the refractive index measured below the gap by 3% on average."}, "notes": ["The onsets share the error of HSE06's gap. In our one test on a magnet of a 4d or 5d metal HSE06's gap was about 2 eV wider than the measured one, and in 44 magnetic insulators of 3d metals it missed by 0.7 eV on average.", "The remaining notes are on the crystal's structure and ground state.", "r²SCAN can choose the wrong magnetic order, or give one to a crystal that really has none."], "caution": "Some of these results are doubtful; see the notes after them.", "structure": {"cell": {"a": 6.553, "b": 6.988, "c": 7.615, "alpha": 92.17, "beta": 95.2, "gamma": 116.11}, "sites": [["Ca", "2i", 0.3226, 0.6753, 0.0679], ["Ru", "1a", 0, 0, 0], ["Ru", "2i", 0.1629, 0.3786, 0.6946], ["Ru", "2i", 0.2111, 0.8834, 0.689], ["Ru", "2i", 0.3837, 0.2826, 0.381], ["O", "2i", 0.0472, 0.2706, 0.9132], ["O", "2i", 0.0884, 0.1298, 0.2467], ["O", "2i", 0.0963, 0.7589, 0.4584], ["O", "2i", 0.1087, 0.6101, 0.7875], ["O", "2i", 0.2742, 0.1658, 0.6024], ["O", "2i", 0.2982, 0.0256, 0.9271], ["O", "2i", 0.319, 0.5164, 0.4814], ["O", "2i", 0.4841, 0.5402, 0.8131], ["O", "2i", 0.4889, 0.0822, 0.3194]], "relaxed_in": "r²SCAN", "starting_structure": "a guess, made by putting other elements into another crystal's structure, and relaxing or resizing it with learned potentials"}, "values": {"refractive_index_at_long_wavelengths": 3.71, "electronic_permittivity": 13.7, "refractive_index_at_589_nm": 3.98, "refractive_index_at_589_nm_by_polarisation": {"at 34° from b": 3.15, "at 24° from a": 3.5, "at 28° from c": 5.1}, "birefringence_at_long_wavelengths": 0.383, "birefringence_at_589_nm": 1.951, "abbe_number": null, "onset_of_direct_absorption_at_1_per_μm_eV": 1.21, "onset_above_band_gap_eV": 0.05, "onset_of_direct_absorption_at_10_per_μm_eV": 1.26, "direct_absorption_at_589_nm_per_μm": 39, "efficiency_of_an_ideal_solar_cell_0.5_μm_thick_by_direct_absorption_percent": 31.4}, "ground_state": {"method": "r²SCAN", "program": "dft", "energy_above_hull_meV_per_atom": 48, "magnetic_order": "antiferromagnetic"}, "notes_on_the_results": {"notes": ["Every transition is moved up by 1.02 eV, which makes the least direct gap 1.21 eV, as in HSE06. The band gap in HSE06 is 1.16 eV, and without phonons nothing is absorbed between the two.", "The transition across r²SCAN's least direct gap is weak: its Kane energy 2|p|²/m is 0.01 eV, as a mean over polarisations. No transition at that point up to 3.0 eV higher has a mean Kane energy of 1 eV. But absorption is strong just above that gap, so the transition across the least direct gap doesn't describe the edge.", "The polarisations' onsets lie close together: their spread, from where one reaches 1 per μm to where all do, is 0.02 eV.", "Up to 8 eV, the mean ε₂, smoothed, has peaks of 15 at 2.4 eV and 6.2 at 4.8 eV.", "Light of 589 nm lies above the direct gap, so the index there is the real part of a complex one, which we haven't tested and which can change fast with the wavelength. The mean index doesn't rise from 656 nm to 486, where it is 3.96 and 3.29, so it has no Abbe number.", "Sunlight (AM1.5G) offers 41.8 mA/cm² above the band gap of 1.16 eV, of which a film 500 nm thick on a mirror, with no reflection at its front, absorbs 39.3 by direct transitions. With only the radiative loss of a perfect absorber with that gap, a film's efficiency would be 31.4%. That is as uncertain as the absorption near the edge.", "The shift exceeds the gap that it corrects, so the strength of the absorption near the edge is uncertain. Where that absorption is strong, the index is uncertain too, even at long wavelengths. In a magnet one shift for all transitions is crude, and those within an ion's own shell, which colour many such crystals, are missing.", "HSE06 can hold up moments and open a false gap in a compound of a 4d or 5d metal that is really a metal, as many ruthenates and molybdates are.", "The remaining notes are on the crystal's structure and ground state.", "Against the structure on which the magnetic orders were first compared, the lowest one's relaxation strains the crystal by up to 1.5% and shifts atoms by up to 0.12 Å.", "Without a U, the gap in r²SCAN of a compound with moments on an open d shell can be several times too narrow.", "The ground state leaves out spin–orbit coupling, which is strong on Ru, and can change or remove the moments, and with them the order and any gap."]}, "run_times": {"this_property": ["HSE06 single point with band energies (54 atoms, 12 k-points, bands at 11 k-points, spin-polarised): 2.7 min on 32 vCPUs (AMD EPYC).", "r²SCAN single point with independent-particle optics, 2 runs (54 atoms, 192 k-points, spin-polarised): 9.1 min (1 k-point for the optics, 151 empty bands) and 81 min (232 empty bands) on 32 vCPUs (AMD EPYC).", "Together these used 50 vCPU-hours."]}}